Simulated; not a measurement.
{"formula": "Sc3CSb", "space_group": "Pm-3m", "property": "Mössbauer parameters", "of": {"nucleus": "121Sb"}, "method": {"name": "r²SCAN", "program": "dft", "known_error": "In our tests its isomer shifts missed 16 measured ones by 0.5 mm/s on average, and its quadrupole couplings missed 83 measured ones of various elements, three of them Sb's, by 10% in the median."}, "notes": ["The parameters are for atoms at rest. Velocities are for the γ ray of 37.13 keV.", "The isomer shift is against InSb, from the density at the nucleus by a straight line that is fitted to the measured shifts of 16 sites. In our tests that line put InSb itself at +0.47 mm/s, and not at zero. How well it ranks similar crystals hasn't been tested.", "The values leave out spin–orbit coupling."], "structure": {"cell": {"a": 4.513}, "sites": [["Sc", "3c", 0, 0.5, 0.5], ["C", "1b", 0.5, 0.5, 0.5], ["Sb", "1a", 0, 0, 0]], "relaxed_in": "r²SCAN", "starting_structure": "a calculated one, made by putting other elements into a structure from the Materials Project or the Crystallography Open Database and relaxing it with the learned potential PET-OMat"}, "values": {"sites": {"Sb": {"isomer_shift_mm_per_s": 2.17, "quadrupole_coupling_mm_per_s": 0}}}, "ground_state": {"method": "r²SCAN", "program": "dft", "energy_above_hull_meV_per_atom": 0, "magnetic_order": "none"}, "notes_on_the_results": {"notes": ["By Löwdin's projections, Sb's valence shell holds 1.55 s and 4.03 p electrons. These counts move charge from anions to cations, so they compare only between sites with like neighbours, and to about 0.03 electron. In a few test crystals an s electron was worth about −19 mm/s of shift, and a p electron +1."]}, "run_times": {"this_property": ["r²SCAN single point with electric field gradients, 2 runs (5 atoms): 4 s (2,048 k-points) and 12 s (4,394 k-points) on 4 vCPUs (AMD EPYC).", "r²SCAN single point (5 atoms, 11×11×11 k-mesh): 7 s on 4 vCPUs (AMD EPYC).", "Together these used 92 vCPU-seconds."]}}